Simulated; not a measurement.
{"formula": "VNiP", "space_group": "P-62m", "property": "magnetic moments under pressure", "method": {"name": "r²SCAN, from cells of slightly less and more volume with the shape and atoms relaxed, at 0 K", "program": "dft", "known_error": "In our tests of r²SCAN on three strongly magnetic metals, the net moment's fall with pressure was within 12% of the measured one in two of them, but three times too small in YFe₂, and in 29 crystals whose d ln m/d ln V was 1 or more, another meta-GGA found no magnetic order in half, and typically differed by a factor of two in the rest."}, "notes": ["r²SCAN can give V, Cr or Mn moments that are too large, or that the real metal lacks, and may then make it far too soft. In one test, on ten metals in which a third or more of the atoms were of those elements and had at least 1 μB, three bulk moduli were 24 to 43% below the measured ones, and the rest within 18%.", "The remaining notes are on the crystal's structure and ground state.", "r²SCAN can give a metal moments that are too large, or that the real one lacks, and can choose the wrong order."], "caution": "The crystal's structure or ground state is in some doubt; see the notes after the results.", "structure": {"cell": {"a": 5.837, "c": 3.576}, "sites": [["V", "3f", 0.4097, 0, 0], ["Ni", "3g", 0.7449, 0, 0.5], ["P", "1a", 0, 0, 0], ["P", "2d", "1/3", "2/3", 0.5]], "relaxed_in": "r²SCAN", "starting_structure": "a calculated one from the Open Quantum Materials Database"}, "values": {"log_moment_slope_with_log_volume": 3.57, "hydrostatic_bulk_modulus_GPa": 179}, "ground_state": {"method": "r²SCAN", "program": "dft", "energy_above_hull_meV_per_atom": 18, "magnetic_order": "antiferromagnetic", "kind_of_order_is_decided_in_this_method": false}, "notes_on_the_results": {"notes": ["With 2% less and more volume (steps of 0.02 in ln V), and the shape and atoms relaxed, in the same magnetic order, the pressure changes by +3.74 and −3.42 GPa, which is a bulk modulus of 179 GPa. Each 1% of volume changes a by 0.32% and c by 0.36%.", "The integral of the spin density's size, which is 0.56 μB per atom, changes by −7.55% when squeezed and by +6.75% when stretched, so d ln m/d ln V is 3.57.", "The remaining notes are on the crystal's structure and ground state.", "The crystal lies 18 meV per atom above another structure of this formula, one from the Materials Project in space group Pnma.", "The magnetic order is undecided, since the lowest states are too close to rank with confidence.", "In its magnetic order, a distortion shifts atoms by up to 0.03 Å, which is averaged out in the structure that is given."]}, "run_times": {"this_property": ["r²SCAN relaxation in a fixed cell, 6 runs (18 atoms, 576 k-points, spin-polarised): from 45 s (2 steps) to 3.3 min (4 steps) on 16 vCPUs, summing to 9.8 min."]}}